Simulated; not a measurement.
{"formula": "Rb2MnU3O11", "space_group": "R-3c", "property": "Bader charges", "method": {"name": "r²SCAN+U (U = 1.7 eV on Mn and 1 eV on uranium), with Bader's analysis of the density", "program": "our DFT code", "known_error": "In our tests on over 100 crystals, our DFT code's and VASP's mean charges of an element differed by 0.01 e in the median, and by about 0.3 e at most, in perchlorates, where our DFT code's match a calculation with all the electrons."}, "notes": ["Sites are numbered by element in the order of the structure's list, and are given only where an element's atoms differ by 0.05 e or more.", "A Bader charge is not an oxidation state: in a salt it's usually smaller, and in an alloy it also counts how the atoms share the space.", "Our own script averages the atoms' charges, and gives any maximum of the density on a bond between two like atoms of a non-metal or metalloid to those atoms.", "The values leave out spin–orbit coupling.", "The remaining notes are on the crystal's structure and ground state.", "In our tests on oxides of divalent Mn or Ni, the gap in r²SCAN with a U was mostly too narrow, by up to 1.8 eV.", "With spin–orbit coupling a gap in r²SCAN+U is usually too narrow, so it needn't be nearer the real one than the gap without.", "r²SCAN+U can choose the wrong magnetic order, or give one to a crystal that really has none."], "caution": "The crystal's structure or ground state is in some doubt; see the notes after the results.", "structure": {"cell": {"a": 6.861, "c": 37.662}, "sites": [["Rb", "12c", 0, 0, 0.1729], ["Mn", "6b", 0, 0, 0], ["U", "18e", 0.3672, 0, 0.25], ["O", "12c", 0, 0, 0.0953], ["O", "18e", 0.7486, 0, 0.25], ["O", "36f", 0.0225, 0.2734, 0.5336]], "relaxed_in": "r²SCAN+U (U = 1.7 eV on Mn and 1 eV on uranium)", "starting_structure": "a measured one from the Crystallography Open Database"}, "values": {"mean_charges_e": {"Rb": 0.87, "Mn": 1.62, "U": 3.03, "O": -1.13}, "charges_of_unlike_sites_e": {"O1": -1.17, "O2": -1.18, "O3": -1.1}, "mean_basin_volumes_Å3": {"Rb": 23.8, "Mn": 10.3, "U": 14.0, "O": 14.2}}, "ground_state": {"method": "r²SCAN+U", "program": "our DFT code", "energy_above_hull_meV_per_atom": 0, "magnetic_order": "ferromagnetic"}, "notes_on_the_results": {"notes": ["The remaining notes are on the crystal's structure and ground state.", "The ground state's band edges weren't searched for again with spin–orbit coupling, so its gap with that may be too wide."]}, "run_times": {"this_property": ["Our DFT code, r²SCAN+U single point with Bader charges (34 atoms, 128 k-points, spin-polarised): 72 s on 16 vCPUs (AMD EPYC)."]}}